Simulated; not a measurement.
{"formula": "Ba4Ta2O9", "space_group": "P6_3/m", "property": "lattice thermal conductivity", "of": {"temperature_K": 600}, "method": {"name": "the phonons' Boltzmann equation with three-phonon, four-phonon and isotope scattering, and wave-like tunnelling between branches, on forces from r²SCAN", "program": "The DFT code, phono3py 4.13 and FourPhonon 1.3, with our own scripts for the force constants", "known_error": "In our tests near 300 K, some in PBEsol, crystals that were too anharmonic for this method or had imaginary modes came out at 0.3 to 4 times the measured value."}, "notes": ["The crystal is taken as perfectly ordered, and any mixing of its elements on one kind of site, as in a solid solution, would usually lower the conductivity, and greatly if their masses differ widely.", "An element's sites are numbered in the order in which the structure lists them.", "Wavevectors q are in the reciprocal axes of the conventional cell.", "The values leave out spin–orbit coupling.", "The remaining notes are on the crystal's structure and ground state.", "In a wide-gap oxide of Ti, V, Nb, Ta, Mo or W, the gap in r²SCAN is typically 0 to 15% below the measured edge of absorption, by our tests."], "caution": "Some of these results are doubtful; see the notes after them.", "values": {"conductivity_W_per_m_K": null}, "structure": {"cell": {"a": 6.095, "c": 16.528}, "sites": [["Ba", "2a", 0, 0, 0.25], ["Ba", "2b", 0, 0, 0], ["Ba", "4f", "1/3", "2/3", 0.1336], ["Ta", "4f", "1/3", "2/3", 0.6596], ["O", "6h", 0.4738, 0.046, 0.25], ["O", "12i", 0.1089, 0.3562, 0.6084]], "relaxed_in": "r²SCAN", "starting_structure": "a calculated one from the Materials Project"}, "ground_state": {"method": "r²SCAN", "program": "dft", "energy_above_hull_meV_per_atom": 0, "magnetic_order": "none"}, "notes_on_the_results": {"notes": ["The conductivity isn't settled, since at 600 K the calculated widths of its phonons are on average 18.5% of their frequencies, counting none as over 100%, and we trust this perturbation theory only up to 8%. The fitted force constants give no imaginary phonon.", "The solution itself came to 0.79 W/(m K), as a mean over directions. That and the figures below may be far off, and count as no values. In our tests, crystals that were too anharmonic mostly came out at 0.4 to 0.9 times their measured conductivities, but CuI at 4 times. The force constants were fitted to the forces in 48 randomly displaced supercells, with Born charges found by perturbation theory with r²SCAN.", "By direction, the solution came to 0.86 W/(m K) in the plane of a and b, and 0.65 along c.", "The heat capacity is 2.21 MJ/(m³ K). In displacements as large as classical thermal motion's, the cubic forces are 23% of the harmonic ones. The strongest bonds set that figure, which says little of a loosely held atom. Over all the modes, most of which carry little heat, the phonons' widths are on average 18.5% of their frequencies. Four-phonon collisions make 22% of the scattering of those that carry the heat.", "Half of the heat is carried by phonons below 35 cm⁻¹, and nine tenths below 501, in a spectrum that reaches 802. Half is carried by free paths of over 2.8 nm, in modes that hold 0.80% of the heat capacity. Half is carried by phonons that are faster than 2.0 km/s, and half by those that live longer than 1.4 ps. These medians follow whichever modes still carry the heat, so more scattering can raise them.", "By frequency, in steps of 100 cm⁻¹ from zero, the shares of the heat are 73, 6, 1, 4, 6, 3 and 3%, with 4% above 700. By branch, counted from the lowest at each wavevector, the first 6 carry 21, 23, 10, 5, 5 and 1%, and the other 84 together 35%.", "These are the 8 modes with the largest shares of the heat on this mesh of 147 wavevectors, each with its number of equivalent wavevectors, its frequency, speed and lifetime, and their joint share: branch 2 at q = (1/7, 0, 0), ×6, 21 cm⁻¹, 2.3 km/s, 6.7 ps, 8.0%; branch 1 at q = (1/7, 0, 0), ×6, 21 cm⁻¹, 2.3 km/s, 6.4 ps, 7.8%; branch 2 at q = (1/7, 0, 1/3), ×12, 25 cm⁻¹, 2.0 km/s, 4.6 ps, 6.5%; branch 1 at q = (1/7, 0, 1/3), ×12, 22 cm⁻¹, 1.6 km/s, 5.3 ps, 5.0%; branch 1 at q = (0, 0, 1/3), ×2, 15 cm⁻¹, 2.2 km/s, 16 ps, 4.8%; branch 2 at q = (0, 0, 1/3), ×2, 15 cm⁻¹, 2.2 km/s, 16 ps, 4.8%; branch 3 at q = (0, 0, 1/3), ×2, 25 cm⁻¹, 3.4 km/s, 5.9 ps, 4.1%; branch 5 at q = (1/7, 0, 1/3), ×12, 46 cm⁻¹, 2.6 km/s, 0.90 ps, 2.3%. The modes nearest Γ also stand for the longer waves that the mesh misses, so their shares, and those of the lowest frequencies, depend on the mesh. The four-phonon rates are sampled at random, so the lifetime and share of a mode that is scattered mostly that way can be far off.", "It would be 11% higher without four-phonon scattering, the same with one isotope of each element, and the same by relaxation times, which treat every collision as resisting the flow. Tunnelling between modes gives 65% of it, or 0.51 W/(m K), which is left out of the shares of the heat above. Our own correction for the longest sound waves, which phono3py's mesh samples poorly, gives 6% of the conductivity. In grains of 100 nm, whose walls scatter every phonon, it is 0.76 W/(m K), or 96% as much. That includes 0.51 W/(m K) of tunnelling, which was calculated again with the walls' scattering added to the modes' widths. Of the heat in those grains, tunnelling aside, half is carried below 39 cm⁻¹ and nine tenths below 510, and the lowest three branches carry 50%. With tunnelling, the conductivity within such a grain is 0.84 W/(m K) along a, 0.84 along b and 0.61 along c. Tunnelling isn't calculated again for the mean values without four-phonon scattering and with one isotope of each element, but is held at 0.51 W/(m K).", "By the fitted force constants, the lowest optical mode at Γ is 38 cm⁻¹, moving the atoms mostly perpendicular to c, with 47% of its kinetic energy on Ba (28% on Ba3 and 19% on Ba1), 36% on Ta and 17% on O (13% on O2); and the lowest mode of the waves that double the cell, at M, is 7 cm⁻¹, with 38% of its kinetic energy on Ba (31% on Ba3), 38% on Ta and 23% on O (19% on O2). Under 40 cm⁻¹ the fit can be off by tens of cm⁻¹, and can hide a weak instability. A mode can be low because its atoms are heavy, so these shares needn't show which atom is held most loosely.", "At 600 K its phonons are strongly damped. Heat then also shifts their frequencies, which is left out, and can change the value by a third or more.", "In its harmonic spectrum, by frozen waves, a mode at Γ or on the zone's boundary is too soft, beside the calculation's noise, to be sure of its frequency or that it's real.", "The remaining notes are on the crystal's structure and ground state.", "The crystal's relaxation began in space group P2_1/c with 60 atoms in the primitive cell, and ended within 0.03 Å of the higher symmetry of space group P6_3/m."]}, "run_times": {"this_property": ["Drawing of randomly displaced supercells: 3 s on 4 vCPUs (AMD EPYC).", "r²SCAN single point, 52 runs: from 10 s (120 atoms, 2 k-points) to 35 s (150 atoms, 3 k-points) on 16 vCPUs, summing to 16 min.", "r²SCAN DFPT permittivity and Born charges with their ground state (30 atoms, 32 k-points, further k-points of its own for the field's response): 20 s on 16 vCPUs (AMD EPYC).", "phono3py and FourPhonon, phonon Boltzmann transport with three-phonon scattering and randomly sampled four-phonon processes, after a fit of force constants to given forces (30 atoms, 147 three-phonon q-points): 3.8 min on 16 vCPUs (AMD EPYC).", "Together these used 5.4 vCPU-hours."]}}